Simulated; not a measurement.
{"formula": "RbCuZrSe3", "space_group": "Cmcm", "property": "the band gap in LAK, TASK, mTASK or HLE17, semilocal stand-ins for a hybrid", "method": {"name": "a meta-GGA made for gaps, starting from the crystal as relaxed in r²SCAN+rVV10", "program": "VASP 6.6.1", "settings": {"functional": "HLE17"}, "run_in": "HLE17", "in_general": "Each meta-GGA is self-consistent on the ground state's structure and magnetic order, without spin–orbit coupling. Against measured gaps, our mean signed errors for s–p semiconductors and for insulators over 4.5 eV were: TASK +0.1 and −0.5 eV, mTASK +0.4 and +0.5, LAK −0.2 and −2.4, HLE17 −0.3 and −1.7, and r²SCAN −0.6 and −2.5. All were low for oxides with empty d shells, and TASK averaged −0.7 in oxides and fluorides. VASP gives the levels, and our own scripts find the band edges. Any check in GPAW calls Libxc through a wrapper of our own for LAK and HLE17, and makes some of its PAW files afresh.", "caveats": ["HLE17's authors scaled its exchange and correlation empirically, partly to match semiconductors' measured band gaps, and this crystal may have been among those used."]}, "structure": {"cell": {"a": 3.891, "b": 15.067, "c": 10.187}, "sites": [["Rb", "4c", 0, 0.2543, 0.25], ["Cu", "4c", 0, 0.5346, 0.25], ["Zr", "4a", 0, 0, 0], ["Se", "4c", 0, 0.9374, 0.25], ["Se", "8f", 0, 0.3791, 0.5518]], "relaxed_in": "r²SCAN+rVV10", "starting_structure": "a calculated one from the Alexandria database"}, "values": {"band_gap_in_HLE17_in_eV": 0.61, "excess_of_the_least_direct_gap_over_the_band_gap_in_HLE17_in_eV": 0}, "notes_on_the_results": {"notes": ["Band gap in HLE17, by VASP, on the structure that r²SCAN+rVV10 gave: 0.61 eV, direct, at Γ.", "Band gap in r²SCAN+rVV10 itself, by our DFT code in the ground state: 0.48 eV, direct, at Γ."]}, "run_times": {"this_calculation": ["VASP, HLE17 ground state and band-edge search (12 atoms, 81 k-points): 7.8 min on 16 vCPUs (AMD EPYC)."]}}